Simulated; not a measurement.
{"material": "amorphous Sb₃₅Ge₁₃Se₂₇Te₂₅", "nominal_atomic_percent": {"Ge": 13.0, "Sb": 35.0, "Se": 27.0, "Te": 25.0}, "how_its_cells_were_made": "A learned potential (a NEP) cooled 6 melts of about 100 atoms (starting temperature 1200 K) at 0.7 to 2.1 K/ps, under 0.3 GPa, and another, PET-MAD, annealed them. VASP, in r²SCAN+rVV10 without spin, then relaxed each glass's atoms and volume at 0 K. The melts were cooled under a load, which was chosen to bring six trial glasses near their measured densities. So fast a quench leaves more disorder than a real glass has, and the composition may really crystallise or unmix.", "cells": 6, "density": {"method": "The volume that VASP's r²SCAN+rVV10 gave after the learned potential's quench.", "known_error": "It was about 4% under the measured density in 32 chalcogenide glasses and films.", "g_per_cm3": 5.52}, "thermal_conductivity": {"method": "Calculated by the harmonic theory of Allen and Feldman, in r²SCAN+rVV10 without spin, by our plane-wave PAW DFT code. That relaxed each cell's atoms again at its volume, to 0.003 eV/Å, and found its force constants by perturbation theory, at 300 eV and Γ. They were interpolated to 4×4×4 wavevectors, with the long-ranged forces of the Born charges. Those forces are left out in cells 3 and 4, and the levels there are smeared by 0.05 eV. A mode's diffusivity sums its couplings to the others by the heat flux, and we gave that sum's delta function a Gaussian's standard deviation of 0.3 to 0.32 meV, which is four spacings of the lower half of the modes. The modes have Bose–Einstein statistics, and the structure is frozen at every temperature. Anharmonicity, the long free paths of sound waves, any electrons' heat and a film's interfaces are left out.", "known_error": "It usually reads low, and it failed its check on changes. For about 35 chalcogenide glasses and films at room temperature, it gave a median of about 0.75 of the measured value, and 0.6 to 1.15 for eight in ten. Most bulk selenides read about 0.7, as did Ge₂Sb₂Te₅, the best-measured film, while one laboratory's films and two Te-rich glasses mostly read high. It followed the changes among bulk Ge–Ga–Se glasses, but among like tellurides it did worse than assuming none. Other temperatures are unchecked, and many such glasses soften or crystallise below 600 K.", "numerical_tests": "In tests on about ten chalcogenide cells, another k-point moved the value at 300 K by up to 4%, and the recommended 500 eV by about 1% at most. Leaving out the Born charges' forces lowered it by 2 to 6%. VASP's force constants, with our own sum, gave 7% more in one cell. Twice the atoms moved GeSe₂'s by −1 ± 3%.", "at_300_k_w_per_m_k": 0.158, "its_standard_error_over_the_cells": 0.004, "by_cell_at_300_k_w_per_m_k": {"1": 0.172, "2": 0.146, "3": 0.149, "4": 0.156, "5": 0.158, "6": 0.165}, "thermal_diffusivity_at_300_k_mm2_per_s": 0.124, "by_temperature_w_per_m_k": {"100 K": 0.146, "150 K": 0.153, "200 K": 0.156, "250 K": 0.157, "300 K": 0.158, "400 K": 0.158, "500 K": 0.159, "600 K": 0.159}, "notes_on_the_results": {"cautions": ["Cell 4: Its response to a field was very uneven, or off by over 10% by the program's estimate, so it was run again without the field."]}}, "minimum_thermal_conductivity": {"method": "Cahill and Pohl's formula, for comparison, with the speeds of sound from Voigt's averages of VASP's r²SCAN+rVV10 elastic constants. For those a learned potential proposed how the ions follow a strain.", "known_error": "It reads high. For about 35 chalcogenides, the value at 300 K was a median 1.3 times the measured one, and 1.1 to 2.1 for eight in ten. Such cells' Young's moduli average about 14% under the measured ones, so the speeds are probably a little low.", "longitudinal_and_transverse_speeds_km_per_s": [2.34, 1.26], "at_300_k_w_per_m_k": 0.27, "at_high_temperature_w_per_m_k": 0.27}, "thermodynamics": {"method": "Our harmonic sums over the same r²SCAN+rVV10 modes of our DFT code, at constant volume.", "known_error": "They weren't checked against measurements. They leave out anharmonicity, expansion, the glass transition and the configurational entropy.", "heat_capacity_j_per_g_k": {"100 K": 0.187, "150 K": 0.211, "200 K": 0.222, "250 K": 0.227, "300 K": 0.23, "400 K": 0.233, "500 K": 0.234, "600 K": 0.235}, "vibrational_entropy_at_300_k_j_per_k_and_mole_of_atoms": 46.4, "zero_point_energy_mev_per_atom": 20.5}, "vibrations": {"method": "Our sums over the same harmonic r²SCAN+rVV10 modes and Allen–Feldman diffusivities of our DFT code, with the cells pooled. A participation ratio is 1 where all atoms share a mode's energy equally.", "known_error": "They weren't checked against measurements. In four cells of various glasses, VASP's wavenumbers agreed within about 5 cm⁻¹ (root mean square). So small a cell describes the lowest band poorly, and overstates a localised mode's participation ratio.", "columns": ["per cent of the modes", "their mean diffusivity in mm²/s", "per cent of the conductivity at 300 K", "their mean participation ratio at Γ", "per cent of the infrared intensity at Γ, by the Born charges of cells 1, 2, 5 and 6"], "by_wavenumber_per_cm": {"0 to 20": [2.6, 0.503, 10.8, 0.37, 0.6], "20 to 40": [10.5, 0.292, 25.3, 0.48, 3.2], "40 to 60": [14.3, 0.207, 24.5, 0.5, 5.9], "60 to 80": [14.5, 0.149, 17.7, 0.45, 7.6], "80 to 100": [10.7, 0.095, 8.4, 0.36, 9.6], "100 to 120": [6.4, 0.059, 3.1, 0.22, 11.5], "120 to 140": [6.2, 0.042, 2.1, 0.17, 12.5], "140 to 160": [9.6, 0.043, 3.3, 0.2, 12.5], "160 to 180": [9.0, 0.042, 3.0, 0.19, 11.5], "180 to 200": [5.6, 0.024, 1.0, 0.11, 9.5], "200 to 220": [5.2, 0.016, 0.6, 0.08, 6.9], "220 to 240": [2.6, 0.008, 0.2, 0.05, 3.6], "240 to 260": [1.4, 0.004, 0.0, 0.03, 2.3], "260 to 280": [0.9, 0.002, 0.0, 0.03, 1.8], "280 to 300": [0.4, 0.001, 0.0, 0.03, 0.8], "300 to 320": [0.1, 0.0, 0.0, 0.02, 0.2]}}, "dielectric_response": {"method": "Perturbation theory in r²SCAN+rVV10 by our DFT code, on one shifted k-point, with the ions' part from the harmonic modes at Γ. One soft mode can dominate that part in a cell, so these are medians over cells 1, 2, 5 and 6.", "known_error": "These weren't checked against measurements, and defect levels in a quenched cell's gap can inflate them. In 99 chalcogenide cells the electronic constant was a median 6% above that of a method in VASP, and the static one 9%. In cells 1, 2, 5 and 6, the program warned that the k-points may be too few for this response.", "electronic_dielectric_constant": 16.6, "static_dielectric_constant": 36.1, "mean_born_charges_e": {"Ge": 2.21, "Sb": 2.53, "Se": -2.47, "Te": -2.02}}, "notes_on_the_results": {"remarks": ["1 of the 6 melts showed Bragg peaks at first, and ended amorphous only when cooled again, faster."]}, "run_times": ["r²SCAN+rVV10 relaxation, perturbation theory with a field and Allen–Feldman sums in our DFT code, 5 runs (97 to 103 atoms): 1,103 to 3,243 s each on 16 vCPUs (AMD EPYC).", "r²SCAN+rVV10 relaxation, perturbation theory and Allen–Feldman sums in our DFT code, 2 runs (97 to 103 atoms): 954 to 3,802 s each on 16 vCPUs (AMD EPYC)."]}